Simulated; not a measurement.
{"formula": "SrBiO3", "space_group": "R-3c", "property": "phonon spectrum", "method": {"name": "harmonic phonons by finite displacements in r²SCAN", "program": "Our DFT code for the forces and phonopy 4.13 for the interpolation, with our own scripts for the force constants and sums", "known_error": "In our tests of r²SCAN, 11 of 136 crystals with a measured structure had an imaginary mode, and in 7 crystals whose lowest mode was at 20i to 73i cm⁻¹, VASP's lay within 9 cm⁻¹ of it."}, "notes": ["The force constants are from frozen waves at 4 distinct wavevectors, on a superlattice that is at least 12 Å across.", "The electrons are smeared by 0.15 eV, which weakens any anomaly that comes from the Fermi surface.", "The zone's boundary is listed only where a wave doubles the cell.", "In a metal an imaginary mode can depend on the functional: in our test on a compound without moments, one of about 70i cm⁻¹ in r²SCAN was a real 75 in PBEsol.", "The k-points can move a metal's low modes far: in our tests a denser mesh raised one by half in one metal, and made a large imaginary one real in another.", "The dispersion's lines are in the reciprocal axes of the conventional cell, and run from Γ up to the wave that doubles the primitive cell. A point with * is interpolated, which is least sure for the lowest branches, and can make a real mode imaginary.", "A negative frequency is an imaginary one.", "Wavevectors q are in the reciprocal axes of the conventional cell.", "The vibrations are calculated without spin–orbit coupling, which can shift them with such heavy atoms."], "caution": "Some of these results are doubtful; see the notes after them.", "values": {"has_imaginary_modes": true, "most_imaginary_frequency_cm-1": -552, "most_imaginary_at": "Γ", "highest_frequency_cm-1": 494, "optical_frequencies_at_gamma_cm-1": [-552, -65, -64, -64, 33, 70, 70, 148, 148, 170, 170, 176, 176, 181, 181, 276, 276, 278, 284, 320, 339, 339, 375, 408, 408, 490, 490], "frequencies_at_zone_boundary_cm-1": {"q = (1/2, 0, 1/2)": [-85, -85, -32, -32, 47, 47, 68, 68, 97, 97, 115, 115, 156, 156, 177, 177, 203, 203, 256, 256, 283, 283, 320, 320, 374, 374, 412, 412, 425, 425], "q = (0, 1/2, 1)": [-45, -38, 55, 59, 66, 85, 88, 92, 94, 120, 124, 125, 128, 154, 162, 197, 215, 221, 246, 289, 303, 306, 315, 361, 378, 380, 391, 408, 414, 494], "q = (0, 0, 3/2)": [46, 46, 46, 46, 55, 55, 120, 120, 141, 141, 141, 141, 159, 159, 170, 170, 170, 170, 247, 247, 312, 312, 312, 312, 330, 330, 420, 420, 420, 420]}, "dispersion_cm-1": {"(ζ, 0, 0)": {"ζ = 0": [-552, -65, -64, -64, 0, 0, 0, 33, 70, 70, 148, 148, 170, 170, 176, 176, 181, 181, 276, 276, 278, 284, 320, 339, 339, 375, 408, 408, 490, 490], "ζ = 3/4*": [-212, -35, -23, 52, 55, 62, 67, 93, 97, 108, 109, 139, 157, 167, 182, 184, 188, 195, 257, 276, 293, 307, 318, 334, 351, 362, 390, 422, 442, 452], "ζ = 3/2": [-45, -38, 55, 59, 66, 85, 88, 92, 94, 120, 124, 125, 128, 154, 162, 197, 215, 221, 246, 289, 303, 306, 315, 361, 378, 380, 391, 408, 414, 494]}, "(ζ, ζ, 0)": {"ζ = 0": [-552, -65, -64, -64, 0, 0, 0, 33, 70, 70, 148, 148, 170, 170, 176, 176, 181, 181, 276, 276, 278, 284, 320, 339, 339, 375, 408, 408, 490, 490], "ζ = 1/3*": [-66, -39, -37, 34, 65, 70, 76, 86, 98, 111, 123, 132, 163, 166, 178, 182, 203, 235, 267, 269, 287, 292, 326, 337, 369, 382, 385, 404, 439, 455], "ζ = 1/2": [-45, -38, 55, 59, 66, 85, 88, 92, 94, 120, 124, 125, 128, 154, 162, 197, 215, 221, 246, 289, 303, 306, 315, 361, 378, 380, 391, 408, 414, 494]}, "(0, 0, ζ)": {"ζ = 0": [-552, -65, -64, -64, 0, 0, 0, 33, 70, 70, 148, 148, 170, 170, 176, 176, 181, 181, 276, 276, 278, 284, 320, 339, 339, 375, 408, 408, 490, 490], "ζ = 3/4*": [-426, -60, -60, 33, 44, 48, 48, 80, 112, 112, 150, 150, 162, 162, 166, 177, 181, 181, 264, 288, 288, 299, 329, 329, 330, 367, 398, 398, 473, 473], "ζ = 3/2": [46, 46, 46, 46, 55, 55, 120, 120, 141, 141, 141, 141, 159, 159, 170, 170, 170, 170, 247, 247, 312, 312, 312, 312, 330, 330, 420, 420, 420, 420]}}, "density_of_states": {"bin_width_cm-1": 25, "percent_of_modes": [1, 4, 7, 7, 7, 6, 7, 7, 3, 1, 4, 6, 6, 3, 4, 6, 4, 2, 2, 1], "percent_imaginary": 9.5}, "mean_frequency_cm-1": null, "zero_point_energy_meV_per_atom": null, "vibrational_entropy_J_per_K_mol_atoms": null, "isochoric_heat_capacity_J_per_K_mol_atoms": null}, "structure": {"cell": {"a": 6.078, "c": 14.659}, "sites": [["Sr", "6a", 0, 0, 0.25], ["Bi", "6b", 0, 0, 0], ["O", "18e", 0.4115, 0, 0.25]], "relaxed_in": "r²SCAN", "starting_structure": "a calculated one from the Open Quantum Materials Database"}, "ground_state": {"method": "r²SCAN", "program": "our DFT code", "energy_above_hull_meV_per_atom": 48, "magnetic_order": "none"}, "notes_on_the_results": {"notes": ["The imaginary modes weren't calculated again with more k-points, although too few can make one where the bands are steep.", "There are imaginary modes at 3 of the 4 wavevectors that were calculated. The lowest calculated mode is 552i cm⁻¹ at Γ. It has 100% of its kinetic energy on O. O moves furthest. So the crystal, as calculated, would distort at 0 K.", "The sums over the modes don't count as values, since they need every mode to be real. With every imaginary mode, which is 9.5% of all, taken as a real one of the same size, the sums over the zone give a mean frequency of 212 cm⁻¹, a zero-point energy of 39.4 meV per atom, and at 298 K an entropy of 32.6 and a heat capacity of 22.3 J/(K·mol of atoms).", "It's calculated as a metal, without LO–TO splitting, so if the real crystal has a gap, the top of each band of modes may be too low.", "The remaining notes are on the crystal's structure and ground state.", "The crystal lies 48 meV per atom above another structure of this formula, a measured one (COD 1008815) in space group P2_1/c.", "By the formula's charges, its Bi has a partly filled s shell, so in the real crystal those ions may split into two valences and open a gap. In our tests BaBiO₃, SrBiO₃ and BiO₂ were metals with one Bi site, but had gaps in lower forms with two."]}, "run_times": {"this_property": ["Our DFT code, r²SCAN single point (10 atoms, 8×8×8 k-mesh): 22 s on 4 vCPUs (AMD EPYC).", "Our DFT code, r²SCAN single point, 29 runs: from 16 s (10 atoms, 8×8×8 k-mesh) to 2.1 min (20 atoms, 256 k-points) on 16 vCPUs (AMD EPYC), summing to 18 min.", "phonopy, phonon spectrum and thermal properties from given force constants (10 atoms): 1 s on 4 vCPUs (AMD EPYC).", "phonopy, phonon density of states from given force constants (10 atoms): 1 s on 4 vCPUs (AMD EPYC).", "phonopy, phonon dispersion from given force constants (10 atoms): 1 s on 4 vCPUs (AMD EPYC).", "Together these used 4.9 vCPU-hours."]}}